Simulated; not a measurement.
{"formula": "Mg4Pt2InGa", "space_group": "P-6m2", "property": "Bader charges", "method": {"name": "r²SCAN, with Bader's analysis of the density", "program": "our DFT code", "known_error": "In our tests on over 100 crystals, our DFT code's and VASP's mean charges of an element differed by 0.01 e in the median, and by about 0.3 e at most, in perchlorates, where our DFT code's match a calculation with all the electrons."}, "notes": ["A Bader charge is not an oxidation state: in a salt it's usually smaller, and in an alloy it also counts how the atoms share the space.", "Our own script averages the atoms' charges, and gives any maximum of the density on a bond between two like atoms of a non-metal or metalloid to those atoms.", "Electrons between the atoms, as in an electride, count as an atom's unless the density has a maximum there.", "The values leave out spin–orbit coupling."], "values": {"mean_charges_e": {"Mg": 1.54, "Pt": -3.05, "In": 0.0, "Ga": -0.05}, "mean_basin_volumes_Å3": {"Mg": 6.7, "Pt": 39.2, "In": 23.6, "Ga": 20.8}}, "structure": {"cell": {"a": 4.508, "c": 8.501}, "sites": [["Mg", "2g", 0, 0, 0.3324], ["Mg", "2h", "1/3", "2/3", 0.1723], ["Pt", "1a", 0, 0, 0], ["Pt", "1d", "1/3", "2/3", 0.5], ["In", "1e", "2/3", "1/3", 0], ["Ga", "1f", "2/3", "1/3", 0.5]], "relaxed_in": "r²SCAN", "starting_structure": "a calculated one from the Open Quantum Materials Database"}, "ground_state": {"method": "r²SCAN", "program": "our DFT code", "energy_above_hull_meV_per_atom": 34, "magnetic_order": "none"}, "run_times": {"this_property": ["Our DFT code, r²SCAN single point with Bader charges (8 atoms, 726 k-points): 24 s on 4 vCPUs (AMD EPYC)."]}}